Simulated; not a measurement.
{"formula": "C5H6BrClN4", "space_group": "C2/c", "property": "spin–orbit splittings at the band edges", "method": {"name": "r²SCAN with spin–orbit coupling", "program": "dft", "known_error": "In our tests on 11 semiconductors with no atom heavier than tellurium, r²SCAN's split-off energies were typically 5% under the measured ones (in Carrier and Wei, arXiv:cond-mat/0403409), while its gaps are usually too narrow, and its spin splittings have had only one test against measurement (Sakano et al., arXiv:1205.3005)."}, "notes": ["The bands, and so the gap, were made self-consistent with spin–orbit coupling, with no atom moved.", "The crystal has an inversion, which with time reversal keeps every level twofold, so no band's spins are split.", "Coordinates of k are in the reciprocal axes of the conventional cell.", "The remaining notes are on the crystal's structure and ground state.", "In a crystal of molecules, the gap in r²SCAN+rVV10 was typically 35 to 45% narrower than by G₀W₀ in our tests."], "structure": {"cell": {"a": 9.544, "b": 10.669, "c": 15.008, "beta": 105.15}, "sites": [["C", "8f", 0.1164, 0.0507, 0.3968], ["C", "8f", 0.1164, 0.354, 0.5371], ["C", "8f", 0.189, 0.4153, 0.482], ["C", "8f", 0.1921, 0.3421, 0.6318], ["C", "8f", 0.2186, 0.2461, 0.7827], ["H", "8f", 0.0763, 0.0382, 0.1979], ["H", "8f", 0.0742, 0.0133, 0.5877], ["H", "8f", 0.0482, 0.2225, 0.6613], ["H", "8f", 0.1712, 0.1631, 0.8056], ["H", "8f", 0.1686, 0.2736, 0.2156], ["H", "8f", 0.2164, 0.3232, 0.8302], ["N", "8f", 0.0184, 0.0023, 0.1363], ["N", "8f", 0.1357, 0.2761, 0.6899], ["N", "8f", 0.1776, 0.1046, 0.3355], ["N", "8f", 0.1782, 0.0387, 0.488], ["Br", "8f", 0.0686, 0.2818, 0.0066], ["Cl", "8f", 0.1084, 0.4347, 0.3648]], "relaxed_in": "r²SCAN+rVV10", "starting_structure": "a measured one from the Crystallography Open Database"}, "values": {"r²SCAN_gap_without_the_coupling_eV": 3.52, "r²SCAN_gap_with_the_coupling_eV": 3.52, "valence_top_at": "near k = (0.17, 0.5, 0)", "conduction_bottom_at": "near k = (0, 0.75, 0)", "valence_spin_splitting_meV": 0, "valence_spin_splitting_coefficient_α_eV_Å": 0, "conduction_spin_splitting_meV": 0, "conduction_spin_splitting_coefficient_α_eV_Å": 0}, "ground_state": {"method": "r²SCAN+rVV10", "program": "dft", "energy_above_hull_meV_per_atom": 236, "magnetic_order": "none"}, "notes_on_the_results": {"notes": ["Without the coupling, neither edge is a threefold level that lies clear of the other bands, so no split-off energy is given."]}, "run_times": {"this_property": ["r²SCAN single point, 2 runs (68 atoms): 6 s (18 k-points) and 33 s (60 k-points) on 16 vCPUs.", "r²SCAN single point with band energies, 3 runs (68 atoms, 18 k-points): from 19 s (bands at 15 k-points) to 47 s (bands at 33 k-points) on 16 vCPUs, summing to 86 s.", "r²SCAN+SOC single point with band energies (68 atoms, 18 k-points, with a search for the band edges over many further k-points): 21 s on 16 vCPUs (AMD EPYC).", "Together these used 39 vCPU-minutes."]}}